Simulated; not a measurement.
{"formula": "RbIn(PO4)(OH)", "space_group": "P4_32_12", "property": "refractive index and optical absorption", "method": {"name": "r²SCAN by independent particles, moved to HSE06's gap, without excitons, local fields, phonons or spin–orbit coupling", "program": "dft", "known_error": "In our tests on 54 crystals with direct gaps over 1.2 eV, it missed the refractive index measured below the gap by 3% on average, while Abbe numbers were about a quarter too high, and absorption near the edge was often only half the measured."}, "notes": ["The remaining notes are on the crystal's structure and ground state.", "The gap in r²SCAN is typically 20 to 30% too narrow, by our tests."], "structure": {"cell": {"a": 9.419, "c": 11.254}, "sites": [["Rb", "8b", 0.0169, 0.3148, 0.4561], ["In", "4a", 0.1525, 0.1525, 0], ["In", "4a", 0.5984, 0.5984, 0], ["H", "8b", 0.0513, 0.8815, 0.6544], ["P", "8b", 0.1597, 0.6847, 0.4964], ["O", "8b", 0.0023, 0.3277, 0.0099], ["O", "8b", 0.0118, 0.046, 0.124], ["O", "8b", 0.0372, 0.2795, 0.7182], ["O", "8b", 0.1994, 0.7854, 0.3925], ["O", "8b", 0.225, 0.7486, 0.6109]], "relaxed_in": "r²SCAN", "starting_structure": "a measured one from the Crystallography Open Database"}, "values": {"refractive_index_at_long_wavelengths": 1.61, "electronic_permittivity": 2.61, "refractive_index_at_589_nm": 1.63, "birefringence_at_long_wavelengths": 0.004, "birefringence_at_589_nm": 0.004, "abbe_number": 65, "onset_of_direct_absorption_at_1_per_μm_eV": 6.21, "onset_above_band_gap_eV": 0.79, "onset_of_direct_absorption_at_10_per_μm_eV": 6.97, "direct_absorption_at_589_nm_per_μm": 0, "efficiency_of_an_ideal_solar_cell_0.5_μm_thick_by_direct_absorption_percent": 0.0}, "ground_state": {"method": "r²SCAN", "program": "dft", "energy_above_hull_meV_per_atom": 0, "magnetic_order": "none"}, "notes_on_the_results": {"notes": ["Every transition is moved up by 1.14 eV, which makes the least direct gap 5.43 eV, as in HSE06. That is also its band gap, to within 0.02 eV.", "The transition across r²SCAN's least direct gap, at Γ, is forbidden or nearly so: its Kane energy 2|p|²/m is under 0.01 eV. The first transition at that point whose mean Kane energy is 1 eV or more lies 1.35 eV higher.", "Direct absorption that is under 1 per μm, but can still matter in a thick piece, begins at the least direct gap of 5.43 eV.", "Some polarisation reaches 1 per μm at 5.92 eV, and at 6.31 eV all of them do, a spread of 0.39 eV. By axis, it is first reached at 6.31 eV across c and 5.92 eV along c.", "Up to 12 eV, the mean ε₂, smoothed by 0.1 eV, has a peak of 1.5 at 8.4 eV.", "The onsets share the error of HSE06's gap. In our tests on crystals other than halides to which it gave 4 to 6 eV, HSE06 missed 14 measured band gaps by 0.4 eV on average, nearly always too narrow, and 28 edges of absorption by as much, either way."]}, "run_times": {"this_property": ["HSE06 single point with band energies (72 atoms, 8 k-points, bands at 4 k-points): 2.3 min on 32 vCPUs (Intel Xeon).", "r²SCAN single point with independent-particle optics (72 atoms, 3×3×3 k-mesh, 445 bands, k·p interpolation between the k-points): 73 s on 16 vCPUs (AMD EPYC).", "r²SCAN single point with independent-particle optics (72 atoms, 3×3×3 k-mesh, 1 k-point for the optics, 122 empty bands): 51 s on 16 vCPUs (AMD EPYC).", "Together these used 1.8 vCPU-hours."]}}